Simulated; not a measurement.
{"formula": "Sr7Zr(BO3)6", "space_group": "R-3", "property": "point defect", "of": {"defect": "Zr vacancy"}, "method": {"name": "r²SCAN supercell at one k-point, searched from several starting structures in PBEsol, corrected for its size, and set against HSE06's band edges", "program": "VASP 6.6.1, with our DFT code for the band edges and the permittivity, and pydefect 0.10.1 for the correction", "known_error": "This sort of defect wasn't checked systematically, but donors' levels deeper than 0.1 eV were 0.4 eV from measured ones on average, and anion vacancies' 0.6 eV, and localised holes were up to 0.8 eV too deep; formation energies were 0.5 eV off for Schottky and Frenkel pairs, nearly all in halides, and a like calculation of neutral oxygen vacancies was 0.8 eV off."}, "notes": ["Charges from +2 to −4 were calculated, in a supercell of 64 atoms whose images lie 9.6 Å apart. There, at one mean-value k-point, away from Γ, VASP relaxed 53 defect structures with PBEsol, and then, with r²SCAN, the best at each charge that the defect held. A relaxation stops, often at its first step in the second functional, once it is predicted to gain under 4 meV more in the first or 8 meV in the second, and that gain is counted. One that runs out of steps may have up to 50 meV left. The size correction (after Kumagai and Oba) uses a static permittivity of 10.5 to 11.0 by axis.", "At a charge of −2 or above, the vacancy's holes can bond the anions around it in many ways. So further starting structures brought those anions together, or moved one towards the empty site. The most promising new structures, if any, were also relaxed in r²SCAN, and count where it finds them clearly lower. A still lower one isn't ruled out.", "The remaining notes are on the crystal's structure and ground state.", "The gap in r²SCAN is typically 20 to 30% too narrow, by our tests."], "caution": "Some of these results are doubtful; see the notes after them.", "values": {"host_band_gap_eV": 5.86, "stable_charges": null, "transition_levels": [{"charges": "-1/-3", "above_valence_band_eV": null, "below_conduction_band_eV": null}, {"charges": "-3/-4", "above_valence_band_eV": 2.97, "below_conduction_band_eV": 2.89, "kind": "hole localised at the defect"}], "formation_energy_with_fermi_level_at_valence_band_top_eV": {"+1": 5.84, "-1": null, "-2": 9.13, "-3": 9.99, "-4": 12.96}, "formation_energy_with_fermi_level_in_mid_gap_eV": 1.19, "growth_for_these_energies": {"favours_the_defect": "most", "chemical_potentials_from_elements_at_0_K_eV": {"Zr": -9.14}, "in_equilibrium_with": ["O₂ gas at 1000 K and 1 bar", "solid Sr₃(BO₃)₂ from the Materials Project", "solid SrB₂O₄ from the Materials Project"]}, "opposite_growth": {"chemical_potentials_from_elements_at_0_K_eV": {"Zr": -2.52}, "in_equilibrium_with": ["solid Sr₃(BO₃)₂ from the Materials Project", "solid ZrB₂ from the Materials Project", "solid Sr₂Zr₇O₁₆ from the Materials Project"], "adds_to_formation_energy_eV": 6.63}, "unpaired_electrons": {"-3": 1, "-4": 0}, "capture_of_a_carrier": {"charge_before": -3, "captures": "electron", "zero_phonon_line_eV": 2.89, "relaxation_energy_eV": 1.44, "mean_phonon_energy_meV": 76, "huang_rhys_factor": null, "classical_barrier_to_nonradiative_capture_eV": 0.37, "emission_peak_if_radiative_eV": 1.45, "emission_width_at_300_K_eV": 0.82}}, "structure": {"cell": {"a": 12.511, "c": 9.448}, "sites": [["Sr", "3a", 0, 0, 0], ["Sr", "18f", 0.0415, 0.4618, 0.3177], ["Zr", "3b", 0, 0, 0.5], ["B", "18f", 0.055, 0.1997, 0.2426], ["O", "18f", 0.0093, 0.7441, 0.7973], ["O", "18f", 0.0423, 0.1575, 0.3837], ["O", "18f", 0.0501, 0.8678, 0.1564]], "relaxed_in": "r²SCAN", "starting_structure": "a calculated one from the Materials Cloud three-dimensional crystals database, as copied in the data set Massive Atomic Diversity"}, "ground_state": {"method": "r²SCAN", "program": "our DFT code", "energy_above_hull_meV_per_atom": 0, "magnetic_order": "none"}, "notes_on_the_results": {"notes": ["Aligned by the mean electrostatic potential, HSE06's valence-band top lies 0.83 eV below r²SCAN's, and its conduction-band bottom 0.36 eV above r²SCAN's, whose gap is 4.67 eV with the supercell's settings. Unless it is said below, a deep level stays put while those edges move, so its depth changes by that edge's shift.", "At the level (−3/−4) the hole is localised on a pair of O that were 2.36 Å apart. Its energy is taken from the orbital that it empties, in the distorted cell with that orbital filled, since r²SCAN would spread it out, and moves with the valence-band top from r²SCAN to HSE06.", "At a charge of −4, its 6 nearest O (at first 2.08 Å away) move about 0.6 Å outwards. At a charge of +1, with one unpaired electron and 79% of the atoms' spin on two O, one O atom nearby moves 1.9 Å, into the empty site, and then has 1 O at 1.26 Å, while 2 other O atoms move 1.5 to 1.6 Å towards the site. At a charge of −3 the defect has the localised hole. It is shared by two O, which close from 2.36 to 2.18 Å and hold 50% and 41% of its orbital.", "At a charge of −2 it or the atoms near it can rearrange, but the best such structure that was found misses being stable by 0.18 eV where it comes nearest: one O atom nearby moves 1.2 Å towards the site, and then has 1 B at 1.34 Å, while 4 other O atoms move 0.7 to 1.1 Å, and two O have formed a bond of 1.50 Å.", "At a charge of −3 the defect can capture an electron from the conduction-band bottom, which frees 2.89 eV. The atoms then move, by 4.6 amu^½ Å in mass-weighted distance, and give 1.44 eV to phonons, so the emission peaks at 1.45 eV. Of that relaxation, 0.49 eV is the correction for the cell's size, mostly for the ions' polarisation beyond it. The motion and its forces are only those within the cell. By the forces that set off that motion, the phonons' mean energy is 76 meV, and so the Huang–Rhys factor is 19. That makes the band 0.78 eV wide at half its height in the cold, and 0.82 eV at 300 K. The two states' parabolas cross 0.37 eV up, which is the classical barrier to capture without light. Any error in HSE06's gap passes into these energies. Stiff modes rule the phonons' mean energy, and far softer ones the atoms' motion, so that Huang–Rhys factor can't be trusted. The electron is taken from its band's edge, though by this method it first traps itself in this crystal, by 1.13 eV, which would lower the zero-phonon line by as much. In our tests in GaN, this method's emission peaks were 0.15 to 0.9 eV too low.", "These further numbers aren't settled. States at a charge of +2, 0 and −1 aren't counted, since this method can't put a further, loosely held hole on the same footing as the trapped first one. If they are counted, then by r²SCAN's own states, at +2, +1, 0, −1, −2, −3 and −4, without the trapped one, (+2/+1) lies 0.25 eV above the valence-band top, (+1/0) lies 0.68 eV above the valence-band top, (0/−1) lies 1.25 eV above the valence-band top and (−1/−2) lies 1.36 eV above the valence-band top. A carrier in a wide orbital is counted from its band edge there, and moves with it from r²SCAN to HSE06. The energy of so spread a hole depends on the cell. At its one k-point, the perfect crystal's highest filled level lies 0.04 eV below the valence-band top.", "By this method a hole also traps itself in the perfect crystal, by 1.04 eV, so no more than the rest of its depth binds it to the defect. Whether a charge more positive than −1 is stable isn't known, since that turns on an energy that this method can't give.", "These numbers aren't settled, and are only for information. The charges that came out stable are +1, −3 and −4. With the Fermi level at the valence-band top, the formation energy came out at 8.88 eV or less at a charge of −1. A bound isn't a run's energy, but that of the next charge with a weakly bound carrier added. Counted from the valence-band top, the runs put the level (+1/−3) at 1.04 eV.", "O₂ is taken as no richer than at 1000 K and 1 bar, and all else is at 0 K. With the Fermi level less than 2.62 eV below the conduction-band bottom its energy is below zero, so it would form until it had pushed the Fermi level back.", "The size correction reaches 4.5 eV, so the energy at a charge of −4 is less sure. Only the nearest neighbours are listed, so longer bonds may be left out. HSE06 often makes so wide a gap too narrow, by a few tenths of an eV or, in the widest, by over 2 eV, so levels may lie further from one edge or both than is given, and one just inside the true gap may be missed. The edges' error also passes into the formation energies of charged states, and of those with a shallow or localised carrier."]}, "run_times": {"this_property": ["Our DFT code, r²SCAN single point (32 atoms, 3×3×3 k-mesh): 14 s on 4 vCPUs (AMD EPYC).", "Our DFT code, HSE06 single point with band energies (32 atoms, 3×3×3 k-mesh, bands at 1 k-point): 97 s on 16 vCPUs (AMD EPYC).", "Our DFT code, r²SCAN single point with band energies (32 atoms, 54 k-points, bands at 4 k-points): 9 s on 16 vCPUs (AMD EPYC).", "Our DFT code, r²SCAN DFPT Γ-point phonons, permittivity and Born charges with their ground state (32 atoms, 3×3×3 k-mesh, further k-points of its own for the field's response): 60 s on 16 vCPUs (AMD EPYC).", "pydefect, finite-size charge corrections, 56 runs: 2 to 4 s each on 4 vCPUs, summing to 2.2 min.", "Its runs, timed or not, include those on the perfect crystal, and any on an element, but not those behind its hull of competing phases."]}}